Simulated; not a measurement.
{"property": "XPS core-level shifts at a defect", "host": "orthorhombic Si₂N₂O", "formula": "Si2N2O", "space_group": "Cmc2_1", "defect": "a vacancy of Si", "symbol": "v_Si(-4)", "charge": -4, "series": ["Core-level shifts of the host's atoms around native defects in orthorhombic Si₂N₂O"], "method": "Every value is calculated by DFT, and not measured, in the plane-wave PAW program VASP 6.6.1. The cell has 160 sites, on a lattice from r²SCAN in our DFT code, with one mean-value k-point, a cutoff of 410 eV and the PAW files N, O and Si_GW. The start is the lowest state of this charge in an earlier search of many sites, shapes and spins, in r²SCAN and HSE06. Its relaxation is in the meta-GGA r²SCAN, as a closed shell. That state's bonds, charges and core levels are used to choose at most three atoms, within 5.5 Å of the defect. On that structure, r²SCAN, the screened hybrid HSE06 and the GGA PBEsol give each one's binding energy as the difference of two total energies (ΔSCF), without and with a whole core hole. Its electron leaves the cell, the valence electrons relax, and the atoms and the other core electrons are held. The hole has no spin, and there is no spin–orbit coupling. Such an energy holds a constant of the PAW file, so only its shift is given, from a reference in the same supercell. Our own code aligns each cell with the perfect one by its far atoms' core levels, and takes out the potential of a charged defect's images, as Kumagai and Oba's point charges (Phys. Rev. B 89, 195205) in the crystal's calculated static permittivity. Bader charges are from critic2, with the smooth valence density summed in the whole density's basins, so they can differ from all-electron ones. The warm-ups start from neutral atoms' density, which in a charged cell draws a harmless warning from VASP's mixer (BRMIX).", "definitions": "A positive shift is to a higher binding energy. It's that between two peaks of one sample, with one Fermi level, in the limit of few defects. A defect that moves the Fermi level also moves all the peaks together, which isn't counted. A charged defect's own potential is counted, with no screening by free carriers or by a nearby defect of the other sign. The initial-state part is from the Kohn–Sham core level in the ground state, and the screening part is the rest, which is negative where the electrons screen the hole better than at the reference. The final state is the one that an SCF with a closed shell reached, and there are no satellites, widths or intensities. Few atoms lie beside a dilute defect, so a shift doesn't show that its peak could be seen. A small v is a vacancy.", "lab_check": "This method missed its lab check, whose mark was a mean miss of 25%. On 36 shifts of a host's atom with one or two known bonds changed, r²SCAN's mean miss was 0.63 eV, or 56% of the measured shifts' mean size (59% in HSE06 and 52% in PBEsol). Of the 34 that were measured at 0.3 eV or more, it gave 33 the right sign and 1 almost no shift, but it gave the smaller shift of Si–H in silicon the wrong sign. All are lines of O, C, Si, Ge or As, so no metal's line was checked, and none was measured at a lone defect in a bulk crystal. They are of the same bond at a surface, at an interface or in a film, where its strain, screening and charge differ. Our shift was too large in 13 of the 14 where our defect was charged (mostly O–H), and too small in 15 of the 22 where it was neutral. On 6 shifts between two forms of a guest, mostly in heavily doped or implanted samples, r²SCAN's mean miss was 2.55 eV (89%), with every sign right. Most of that miss is from two shifts in SiO₂ between forms of opposite charge, which it made about 2.5 times too large.", "known_error": "In our tests in r²SCAN, a cell about twice as large moved 35 shifts at 16 charged defects by a mean 0.02 eV (1.5% of their mean size) and at most 0.08, and 12 shifts at 6 neutral ones by a mean 0.04 eV (6%) and at most 0.15, at a deep defect in silicon. A cutoff of 600 eV with harder PAW files for the light elements moved 20 shifts by a mean 0.01 eV (0.7%). Like atoms' core levels in the perfect cells differ by up to 0.04 eV, and mostly by under 0.01, so a shift of under 0.1 eV means little. Searching 61 defects again, with three times the random moves, found a lower state at 7 of their 183 stable charges (4%).", "notes": ["In our tests on a few gas molecules, the frozen core of this PAW file for Si made Si 2p shifts about 10% larger than all-electron ΔSCF's in PySCF with bonds to F or Cl, and about 20% with bonds to O."], "lines": [{"line": "Si 2p", "atom": "Si1", "which": "part of the defect itself, on no site of Si's own or sharing one", "neighbours_in_r²SCAN": "2 N at 1.59 to 1.77 Å and 2 O at 1.69 to 1.71 Å", "Bader_charge_in_r²SCAN_e": 3.13, "against": "the line of Si in the perfect crystal", "shift_eV": {"r²SCAN": -3.4, "HSE06": -3.42, "PBEsol": -3.33}, "agreement_between_methods": "The three methods agree on the sign. They span 0.09 eV, or 3% of their mean size.", "parts_in_r²SCAN_eV": {"initial_state": -3.43, "screening": 0.03}, "alignment_and_images_included_in_r²SCAN_eV": -2.21, "reference_sites_in_r²SCAN": [{"neighbours": "1 O at 1.63 Å and 3 N at 1.72 to 1.73 Å", "Bader_charge_e": 3.13}]}, {"line": "N 1s", "atom": "N2", "which": "the N whose bonds the defect changes most, or one of several such, which is on or near a site of its own, 1.6 Å from the nearest part of the defect", "neighbours_in_r²SCAN": "2 Si at 1.59 Å", "Bader_charge_in_r²SCAN_e": -2.23, "against": "the line of N in the perfect crystal", "shift_eV": {"r²SCAN": -5.61, "HSE06": -5.68, "PBEsol": -5.43}, "agreement_between_methods": "The three methods agree on the sign. They span 0.25 eV, or 4% of their mean size.", "parts_in_r²SCAN_eV": {"initial_state": -5.46, "screening": -0.15}, "alignment_and_images_included_in_r²SCAN_eV": -2.2, "reference_sites_in_r²SCAN": [{"neighbours": "3 Si at 1.72 to 1.73 Å", "Bader_charge_e": -2.31}]}, {"line": "Si 2p", "atom": "Si14", "which": "of the Si at and around the defect, the one with the largest initial-state shift, which is on or near a site of its own, 2.9 Å from the nearest part of the defect", "neighbours_in_r²SCAN": "3 N at 1.59 to 1.77 Å and 1 O at 1.66 Å", "Bader_charge_in_r²SCAN_e": 3.12, "against": "the line of Si in the perfect crystal", "shift_eV": {"r²SCAN": -3.68, "HSE06": -3.7, "PBEsol": -3.58}, "agreement_between_methods": "The three methods agree on the sign. They span 0.12 eV, or 3% of their mean size.", "parts_in_r²SCAN_eV": {"initial_state": -3.65, "screening": -0.03}, "alignment_and_images_included_in_r²SCAN_eV": -2.14, "reference_sites_in_r²SCAN": [{"neighbours": "1 O at 1.63 Å and 3 N at 1.72 to 1.73 Å", "Bader_charge_e": 3.13}]}], "structure_in_r²SCAN": {"shape": "One Si lies between the sites, with 2 N at 1.59 to 1.77 Å and 2 O at 1.69 to 1.71 Å. A 4-fold site of Si is empty, 1.22 Å from the Si. A 4-fold site of Si is empty, 2.01 Å from the Si. The two empty sites are 2.94 Å apart.", "largest_force_eV_per_Å": 0.02, "triplet_above_the_closed_shell_at_this_structure_and_k_point_eV": 4.28, "nearest_and_most_shifted_atoms": {"columns": "atom, x, y and z (Å from the defect's middle), Bader charge (e), and initial-state shift (eV; N 1s, O 1s and Si 2p) from its own site in the perfect crystal, or for one of the defect's own atoms from its reference", "rows": ["Si1 -0.393 -0.018 0.338 +3.13 -3.43", "N2 0.426 -0.785 -0.794 -2.23 -5.46", "O3 -1.449 -0.984 1.232 -1.64 -2.83", "O4 -1.489 1.016 -0.473 -1.62 -2.89", "N5 0.419 0.869 1.642 -2.30 -2.81", "N6 1.348 -2.124 1.809 -2.23 -4.52", "N7 0.355 0.772 -3.316 -2.21 -4.84", "N8 1.402 2.174 -0.629 -2.22 -4.70", "Si9 0.179 0.798 3.328 +3.11 -1.98", "Si10 -3.035 -0.814 1.051 +3.12 -2.22", "Si11 1.535 2.007 0.971 +3.10 -3.40", "Si12 0.196 -0.778 -3.755 +3.11 -3.23", "Si13 1.411 1.907 -3.766 +3.11 -3.17", "Si14 1.414 -1.897 -1.352 +3.12 -3.65", "Si15 1.549 -1.941 3.400 +3.10 -3.00", "Si16 1.553 -3.545 1.039 +3.11 -3.11"]}, "primitive_cell_Å": ["0.0000 0.0000 4.8559", "4.4423 2.7505 0.0000", "-4.4423 2.7505 0.0000"], "supercell_matrix": [[-2, 2, 1], [-2, -2, -1], [0, -2, 1]], "nearest_image_Å": 13.5}, "run_times": ["r²SCAN relaxation in VASP, with core levels and a triplet's single point (159 atoms): 1,031 s on 16 vCPUs (AMD EPYC).", "r²SCAN relaxation of the perfect cell in VASP, with core levels (160 atoms): 292 s on 16 vCPUs (AMD EPYC).", "r²SCAN single point in VASP, and its Bader charges in critic2, 2 runs (159 to 160 atoms): 390 to 393 s each on 16 vCPUs (AMD EPYC).", "r²SCAN single points without a core hole and with each, in VASP, from a semilocal warm-up, 3 runs (159 to 160 atoms): 541 to 1,103 s each on 16 vCPUs (AMD EPYC).", "HSE06 single point without a core hole, in VASP, from a semilocal warm-up, 2 runs (159 to 160 atoms): 534 to 838 s each on 16 vCPUs (AMD EPYC, Intel Xeon).", "HSE06 single point with a core hole, in VASP, from a semilocal warm-up, 5 runs (159 to 160 atoms): 674 to 960 s each on 16 vCPUs (AMD EPYC, Intel Xeon).", "PBEsol single points without a core hole and with each, in VASP, from a semilocal warm-up, 3 runs (159 to 160 atoms): 149 to 388 s each on 16 vCPUs (AMD EPYC).", "PBEsol single point without a core hole, in VASP, from a semilocal warm-up (160 atoms): 70 s on 16 vCPUs (AMD EPYC)."]}